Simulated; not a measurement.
{"formula": "CaF2", "space_group": "Fm-3m", "property": "the optical frequencies, with the atoms that move in each", "method": {"name": "lattice dynamics at Γ, starting from the crystal as relaxed in PBE0", "program": "our DFT code", "run_in": "PBE0", "as_run": ["Our DFT code calculated the vibrations at Γ by perturbation theory in PBE0, for the relaxed crystal."], "in_general": "The harmonic frequencies at the zone centre of the primitive cell are calculated in the ground state's own method and magnetic order, for a metal or an insulator. They leave out the longitudinal shift, anharmonicity and the rest of the zone, so they can't show that a crystal is stable. Against 15 or more crystals' measurements, r²SCAN's and HSE06's highest frequency was typically 2 or 3% off, more if soft. Our DFT code gives the force constants, or VASP the forces on displaced atoms, from which our own scripts take them. The scripts impose the crystal's symmetry and the acoustic sum rule, and find the modes."}, "notes": ["Our DFT code calculated the vibrations at Γ by perturbation theory in PBE0, for the relaxed crystal."], "values": {"lowest_optical_vibration_at_Γ_in_cm⁻¹": 247, "highest_vibration_at_Γ_without_the_longitudinal_shift_in_cm⁻¹": 318}, "structure": {"cell": {"a": 5.464}, "sites": [["Ca", "4a", 0, 0, 0], ["F", "8c", 0.25, 0.25, 0.25]], "relaxed_in": "PBE0", "starting_structure": "a measured one from the Crystallography Open Database"}, "notes_on_the_results": {"notes": ["Optical vibrations at Γ in cm⁻¹, each with the element that has the largest share of its kinetic energy: 247 (×3, 51% F), 318 (×3, 100% F). In a polar crystal these are the transverse frequencies.", "Each element's frequency in cm⁻¹, if one of its atoms moved in every primitive cell, all in step, with the other atoms held, as a root mean square over sites and directions: Ca 172 and F 258. That leaves out the forces between an atom and its own copies, the nearest 3.9 Å away, so an atom that moved alone could be far faster. The root mean square of all the frequencies at Γ, with the three acoustic ones as zero, is 233 cm⁻¹."]}, "run_times": {"this_calculation": ["Our DFT code, PBE0 DFPT Γ-point phonons with their ground state (3 atoms, 6×6×6 k-mesh): 16 s on 16 vCPUs (Intel Xeon)."]}}